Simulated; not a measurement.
{"formula": "CaAg4ZnGa2", "space_group": "R-3m", "property": "relaxed structure and formation energy", "method": {"name": "r²SCAN", "program": "dft", "known_error": "On alloys and other crystals with few anions or none in our tests, it missed measured formation enthalpies by 0.05 eV per atom and volumes by 1.5% on average. Its competing phases and elements may have used any of our builds. Put on one zero, their energies agreed within 0.13 meV per atom in nine of ten, but about one magnetic run in fifty ended in another state."}, "notes": ["A learned potential took the relaxation's first steps, and DFT finished it. No distortion of lower symmetry was looked for, except any that an order of spins or orbitals brings, so the crystal may be unstable against one.", "The hull is built from a list of measured and predicted phases of these elements, in the same method. Most of those were relaxed by a learned potential and then loosely by DFT, which in a few left the potential's cell as it was.", "In our tests the cohesive energies of 22 transition metals missed by 0.4 eV per atom on average, and a compound carries its elements' errors in proportion.", "The states at the Fermi level are averaged over about 0.1 eV.", "A label such as Ag1 counts that element's sites, in the structure's order.", "The formation energy is relative to fcc Ca, fcc Ag, hcp Zn and α-Ga.", "Our list of phases has no other structure of this formula, so none was compared."], "structure": {"cell": {"a": 4.476, "c": 26.256}, "sites": [["Ca", "3a", 0, 0, 0], ["Ag", "6c", 0, 0, 0.1346], ["Ag", "6c", 0, 0, 0.4028], ["Zn", "3b", 0, 0, 0.5], ["Ga", "6c", 0, 0, 0.2519]], "relaxed_in": "r²SCAN", "before_relaxation": {"source": "a calculated one from the Alexandria database", "space_group": "R-3m", "cell": {"a": 4.571, "c": 25.693}, "sites": [["Ca", "3a", 0, 0, 0], ["Ag", "6c", 0, 0, 0.1338], ["Ag", "6c", 0, 0, 0.3989], ["Zn", "3b", 0, 0, 0.5], ["Ga", "6c", 0, 0, 0.2519]]}}, "values": {"formation_energy_eV_per_atom": -0.118, "energy_above_hull_meV_per_atom": 126, "cohesive_energy_eV_per_atom": 2.71, "band_gap_eV": 0.0, "states_at_fermi_level_per_eV_per_atom": 0.33, "unenhanced_sommerfeld_coefficient_mJ_per_K2_per_mol_of_atoms": 0.78, "density_g_per_cm3": 7.4, "volume_Å3_per_atom": 18.98, "magnetic_order": "none", "dimensions_of_bonding": 3, "is_polar": false, "nearest_neighbours_Å": {"Ag–Zn": 2.55, "Ag–Ga": 2.6, "Ca–Ag": 3.16}, "neighbours": {"Ca": "8 Ag (6 at 3.16 and 2 at 3.53 Å) and 6 Ga at 3.35 Å", "Ag1": "3 Zn at 2.72 Å, 4 Ga (3 at 2.94 and 1 at 3.08 Å), 6 Ag (3 at 3.08 and 3 at 3.10 Å) and 1 Ca at 3.53 Å", "Ag2": "1 Zn at 2.55 Å, 3 Ga at 2.60 Å, 3 Ag at 3.10 Å and 3 Ca at 3.16 Å", "Zn": "8 Ag (2 at 2.55 and 6 at 2.72 Å) [cube]", "Ga": "7 Ag (3 at 2.60, 3 at 2.94 and 1 at 3.08 Å) and 3 Ca at 3.35 Å"}, "shortest_distances_of_other_pairs_Å": {"Zn–Ga": 3.42}, "lowest_mixture_of_other_formulas": [{"formula": "Ca3Ag3Ga8", "space_group": "Immm", "share_of_atoms": 0.438, "formation_energy_eV_per_atom": -0.429, "structure_is_from": "OQMD"}, {"formula": "CaAg8Zn4", "space_group": "I4/mmm", "share_of_atoms": 0.406, "formation_energy_eV_per_atom": -0.14, "structure_is_from": "OQMD"}, {"formula": "Ag", "share_of_atoms": 0.156}], "energy_above_that_mixture_meV_per_atom": 126}, "notes_on_the_results": {"notes": ["No lower state came from starting with parallel spins."]}, "run_times": {"relaxation_and_ground_state": ["The learned potential PET-MAD, first guess at the structure, which DFT may not use (8 atoms): 17 s on 4 vCPUs (AMD EPYC).", "r²SCAN single point, 5 runs (8 atoms): from 11 s to 32 s (both of those: 256 k-points, spin-polarised, light settings) on 4 vCPUs (Intel Xeon), summing to 98 s.", "r²SCAN relaxation (8 atoms, 338 k-points, 5 steps): 7 s on 16 vCPUs (AMD EPYC).", "r²SCAN single point with band energies (8 atoms, 392 k-points, bands at 156 k-points): 6 s on 16 vCPUs (AMD EPYC).", "Together these used 11 vCPU-minutes."]}}